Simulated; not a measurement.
{"formula": "LiIO3", "space_group": "P6_3", "property": "an insulator's onset of absorption, refractive index and limiting solar efficiency", "method": {"name": "an absorption spectrum, starting from the crystal as relaxed in r²SCAN", "program": "dft", "settings": {"gap": "G0W0", "wavelength": 589, "thickness": 500}, "run_in": "r²SCAN", "by_quantity": ["optical gap: r²SCAN with independent particles and G₀W₀'s gap, where absorption reaches 1 per μm; by direct transitions alone, 0.13 eV above the indirect gap", "band gap: G₀W₀ from r²SCAN", "birefringence: r²SCAN with independent particles and G₀W₀'s gap, at 589 nm; in size", "birefringence: r²SCAN with independent particles and G₀W₀'s gap, at long wavelengths; in size", "electronic permittivity: r²SCAN with independent particles and G₀W₀'s gap; a mean over directions", "refractive index: r²SCAN with independent particles and G₀W₀'s gap, at 589 nm; a mean over directions", "refractive index: r²SCAN with independent particles and G₀W₀'s gap, at long wavelengths; a mean over directions"], "in_general": "Direct transitions are summed as independent particles, usually on r²SCAN's bands, and all are moved by one shift, to the chosen method's least direct gap. Excitons, local fields, phonons and spin–orbit coupling are left out. Abbe numbers are typically a quarter too high, and absorption near the edge is often only half the measured. The DFT code gives the shifted dielectric function and the gap's transitions, from few k-points, since it interpolates by k·p theory. Our own scripts work out the absorption, indices, Kane energy and a film's limiting efficiency under NREL's ASTM G173 spectrum.", "caveats": ["A shift to G₀W₀'s gap, with no excitons to draw the absorption back down, tends to make the index and its dispersion too low, most where the gap is wide."]}, "notes": ["Local fields, which are strong in a molecule or a molecular ion, would lower the index most along its bonds, and can halve the birefringence. If p, d or f levels of I form a band edge, spin–orbit coupling mixes them, which can brighten a weak or forbidden transition, though not one that parity forbids, and can shrink the spread between polarisations.", "A shift to G₀W₀'s gap, with no excitons to draw the absorption back down, tends to make the index and its dispersion too low, most where the gap is wide. Our tests of the index and the Abbe number were with HSE06's gap."], "structure": {"cell": {"a": 5.476, "c": 5.144}, "sites": [["Li", "2a", 0, 0, 0], ["I", "2b", "1/3", "2/3", 0.0727], ["O", "6c", 0.0956, 0.7552, 0.2385]], "relaxed_in": "r²SCAN", "starting_structure": "a measured one from the Crystallography Open Database"}, "values": {"photon_energy_at_which_absorption_reaches_1_per_μm_in_eV": "6.4 (by direct transitions alone, 0.13 eV above the indirect gap)", "height_of_the_onset_of_absorption_above_the_band_gap_in_eV": 0.13, "Kane_energy_of_the_transition_across_the_least_direct_gap_in_eV": 0.69, "spread_of_the_onset_of_absorption_between_polarisations_in_eV": 0.08, "absorption_coefficient_at_589_nm_in_per_μm": 0, "limiting_solar_efficiency_of_a_film_500_nm_thick_in_%": 0, "refractive_index_at_589_nm": 1.88, "refractive_index_at_589_nm_if_that_lies_below_the_direct_gap": 1.88, "long-wave_refractive_index_by_independent_particles": 1.85, "electronic_permittivity_by_independent_particles": 3.42, "birefringence_at_589_nm": 0.198, "birefringence_at_589_nm_if_that_lies_below_the_direct_gap": 0.198, "long-wave_birefringence_by_independent_particles": 0.186, "Abbe_number": 41.5, "band_gap_by_G₀W₀_to_which_the_spectrum_is_moved_in_eV": 6.27}, "notes_on_the_results": {"notes": ["Optical spectrum by independent particles, in the DFT code with r²SCAN, without excitons, local fields, phonons or spin–orbit coupling. Every transition is moved up by 2.02 eV, which makes the least direct gap the same as in G₀W₀ from r²SCAN, 6.40 eV. The band gap in G₀W₀ from r²SCAN is 6.27 eV, and without phonons nothing is absorbed between the two.", "The transition across r²SCAN's least direct gap, at a point near k = (0.33, 0.33, 0.06), is weak: its Kane energy 2|p|²/m is 0.69 eV, as a mean over polarisations (1.0 across c and 0.00 along c). The first one at that point whose mean Kane energy is 1 eV or more lies 0.64 eV higher.", "Averaged over polarisations, absorption reaches 1 per μm (10⁴ cm⁻¹) at 6.40 eV, which is 0.13 eV above the band gap of 6.27 eV, and 10 per μm at 6.52 eV. At 589 nm (2.10 eV) there is none.", "Some polarisation reaches 1 per μm at 6.40 eV, and at 6.48 eV all of them do, a spread of 0.08 eV. By axis, it is first reached at 6.40 eV across c and 6.48 eV along c.", "Up to 13 eV, the mean ε₂ has peaks of 3.2 at 6.7 eV, 5.2 at 8.0 eV, 5.2 at 8.8 eV and 2.2 at 11.0 eV.", "With the ions held, the mean permittivity is 3.42 in the static limit, for a long-wave index of 1.85 and a birefringence of 0.186. At 589 nm the mean refractive index is 1.88 (1.94 across c and 1.74 along c), with a birefringence of 0.198. The mean index rises by 0.0212 from 656 to 486 nm, for an Abbe number of 41.5.", "So wide a gap takes little sunlight: a film 500 nm thick would have a limiting efficiency of 0.0%."]}, "run_times": {"this_calculation": ["G₀W₀@r²SCAN quasiparticle energies with their ground state, 5 runs (10 atoms): from 27 s (6 k-points, 341 bands, 100 eV screening cutoff) to 12 min (6 k-points, 1,310 bands, 260 eV screening cutoff) on 4 vCPUs (Intel Xeon), summing to 21 min.", "G₀W₀@r²SCAN quasiparticle energies with their ground state (10 atoms, 108 k-points, 341 bands, 100 eV screening cutoff): 5.0 min on 16 vCPUs (AMD EPYC).", "r²SCAN single point with band energies (10 atoms, 5×5×5 k-mesh, bands at 18 k-points): 6 s on 4 vCPUs (Intel Xeon).", "r²SCAN single point with independent-particle optics, 2 runs (10 atoms, 150 k-points): 10 s (1 k-point for the optics, 18 empty bands) and 3.8 min (30 empty bands) on 4 vCPUs (Intel Xeon).", "Together these used 3.0 vCPU-hours."]}}